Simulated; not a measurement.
{"subject": "A step of wet etching: the Sc–O bond of ScCl₂(H₂O)–OSc(OH)₂(H₂O), attacked in water by HF, with 3 further water molecules", "context": "The cluster is a free molecule that stands for one site of Sc₂O₃, with no lattice to hold it. A metal starts with at most four neighbours here, fewer than it has in many solids, and so may react far more easily than its film. Its levels include its uptake of water, which is taken to be fast, so they aren't like for like with a nonmetal's. It can take up only the case's own few waters, which it shares with any second metal, so it may still have too few. The etchant is met in dilute HF. Clusters and etchants are crossed systematically, so this needn't be a workable etch, and one step's rate isn't a film's etch rate.", "cluster_smiles": "[OH][Sc]([OH])(<-[OH2])[O:2][Sc:1](<-[OH2])([Cl])[Cl]", "etchant_smiles": "[FH:3]", "numbered_atoms": "1 is the centre, 2 leaves it, and 3 or an atom like it attacks. Protons on N, O, S and halogens are free to move, so the names are of the starting forms.", "total_charge": 0, "method": {"search": "A learned potential (OrbMol-v2), with a correction for the solvent that we fitted to DFT, searched at random for the complexes, intermediates and saddles, with protons passing directly or by way of the other molecules. It kept only paths on which the named etchant breaks the named bond, though a water may bind the centre too, and which leave the cluster's other bonds whole. So an attack by another of the molecules, on another bond or on a capping group may be faster. It also left out structures with a further bridge to a metal, which can be much lower. Most of that search ran on a quicker network that we taught to copy the potential, which then refined the lowest. A second search tried more of the waters on each metal, and other ways of sharing them and their protons, at the minima and saddles of the likelier paths, and a third did so again at those that then seemed to decide the barrier. DFT converged those that seemed clearly lower, and ωB97M-V chose among them. B3LYP-D4 binds each of a metal's ligands about 10 kJ/mol more weakly than ωB97M-V. That, and its liking for H₃O⁺, were then allowed for in choosing those forms, the paths and the side wells. All structures are closed shells, so no path by way of radicals, or of the solid's own electrons and holes, was searched.", "structures_and_vibrations": "B3LYP-D4 in PySCF, in a C-PCM continuum of water with SMD's radii (but at least 2 Å for metals), then converged the lowest candidates, followed each saddle downhill to both its ends by relaxations in short steps, and gave the vibrations, by differences of its forces. Its basis is def2-SVP on H to F, and def2-TZVP on heavier atoms without the main groups' f functions, with diffuse functions on N, chalcogens and halogens. Every structure, vibration and energy here is from DFT or beyond. ", "energies": "Final energies are single points by PySCF, in the def2-TZVPD basis with density fitting, in SMD's continuum of water at 25 °C, with SMD18's radii for Br and I and at least 2 Å for each metal. Elements past Kr have def2's scalar-relativistic core potentials, and there is no other relativity, no spin–orbit coupling and no counterpoise correction. The second continuum is C-PCM, with 1.2 times the van der Waals radii (1.32 Å for H, and at least 2.4 Å for metals) and no surface tensions. The values in a vacuum are on the same structures. There most ions with two or more negative charges don't bind their last electrons, which only the basis holds in. CCSD(T) is a composite estimate of its basis limit in a vacuum, with ωB97M-V's solvation energy added: Hartree–Fock in quadruple zeta, MP2's correlation extrapolated from triple and quadruple zeta (both by PySCF), and Psi4's DLPNO-CCSD(T) less its local MP2 in triple zeta, with its normal cut-offs, but for a tight one on pairs and looser ones on triples. The bases are jun-cc-pV(n+d)Z for H, B to F and Al to Cl, cc-pwCVnZ for the d block, and aug-cc-pwCVnZ less its highest diffuse shell for the heavier p block, with core potentials from Cu on. The d block's outer cores and the heavier p block's d shells are correlated, and other cores are frozen. On 14 small reactions of ours, the local approximation was 0.014 eV (0.6% of their mean size) from canonical CCSD(T) on average, and at most 0.04 eV (3%), and bound every complex a little too weakly.", "charges_and_bond_orders": "Charges, Wiberg's bond orders (both in intrinsic atomic orbitals) and frontier levels are ωB97M-V's in SMD. Atoms are numbered by their lines in that point's own structure, and angles are in degrees.", "free_energies": "A free energy adds to each method's energy the zero-point and thermal terms of a rigid rotor and harmonic oscillator, with Grimme's free-rotor entropy for soft modes, at 1 mol/L. Each state is the lowest arrangement that was found for it, with no symmetry number or entropy of conformers, so values are for one bond. Changes of conformer and of hydrogen bonds, the moves of protons away from an intermediate's centre or within the reactants' and products' complexes, and a metal's uptake of water are all taken to be fast.", "barriers_and_rates": "The barrier is the largest rise in free energy along the path, from the separate reactants, their complex, or any intermediate that is reached before that rise's top. B3LYP-D4, with estimated thermal terms, judges which minima off the path are so reached. But where such a minimum seemed deep enough to raise the barrier, and its way in lay within about 30 kJ/mol of that top, ωB97M-V at 25 °C settles it for all methods. Every method's barrier is along the path that is lowest by ωB97M-V, which needn't be its own lowest. Rates are Eyring's, with no tunnelling or recrossing. The continuum is that of pure water at 25 °C at every temperature, which is a rough stand-in for a hot or concentrated bath, and its own entropy is counted in the energy. Bringing molecules together costs a gas's entropy here, so a barrier from the separate reactants probably grows too fast with temperature, by roughly 15 kJ/mol in 100 K, and these rates give no reliable activation energy."}, "known_errors": "These calculations missed their check against measurements, in every method. On 31 measured rates of molecules in water, ωB97M-V's barriers are 13 kJ/mol (17%) off on average, which is over a hundredfold in rate. It orders 49 of 53 clearly different pairs of molecules' rates rightly, but its differences are about as far off as the measured ones are large. Against 19 etch rates of Si, Ge and their compounds, each taken as one site's barrier, it's 27 kJ/mol (30%) off, and orders only 16 of 21 clear pairs rightly, so it doesn't predict selectivities. Its 22 activation energies are 30 kJ/mol (51%) too low on average. No molecule tested an oxidation, fluoride's attack on Si, or any bond of Si or Ge but Si–O, and nothing tested HfO₂, ZrO₂, a low-k film or any III–V compound but AlN. For metals, ωB97M-V's barriers are 15 kJ/mol (29%) too low on average for eight exchanges on dissolved Al and Ga. Against nine etch rates of metals' oxides they are 44 (54%) too low, and order only 8 of 14 clear pairs rightly. In our own tests, three new searches in place of the one, with an earlier and less thorough way of following them up, moved 102 barriers by 4 kJ/mol (6%) on average, 13 of them by over 10, and by at most 26. Converging and vibrating the structures again in a triple-zeta basis on every atom moved 21 smaller cases' barriers by 1.2 kJ/mol (1.4%) on average, and by at most 4. The forces leave out the grid's response. Adding it, on a finer grid, moved 34 structures' free energies by 0.3 kJ/mol on average (0.4% of a typical barrier), and by at most 3.", "separate_reactants": {"about": "The zero of every level is the cluster alone at 1 mol/L, and the etchant together with its waters at 1 mol/L, each in the continuum. The cluster's form has OH(Sc) and OH(Sc)(Sc) in place of the named form's O(Sc)(Sc) and OH₂(Sc), since none was found that is clearly lower by ωB97M-V. Its metal has taken up no more water there, so the other levels include any that it then binds.", "cluster": {"centre": "Sc6", "centre's_charge": 1.25, "centre's_neighbours": [{"atoms": "Sc6–O5", "group": "OH(Sc), which leaves", "length_ang": 2.02, "bond_order": 0.55, "charge": -0.83, "hydrogen_bonds_accepted": 0}, {"atoms": "Sc6–O7", "group": "OH", "length_ang": 1.941, "bond_order": 0.75, "charge": -0.84, "hydrogen_bonds_accepted": 1, "angle_from_the_leaving_atom": 102}, {"atoms": "Sc6–Cl8", "group": "Cl", "length_ang": 2.382, "bond_order": 0.82, "charge": -0.51, "hydrogen_bonds_accepted": 0, "angle_from_the_leaving_atom": 112}, {"atoms": "Sc6–Cl9", "group": "Cl", "length_ang": 2.386, "bond_order": 0.81, "charge": -0.51, "hydrogen_bonds_accepted": 0, "angle_from_the_leaving_atom": 110}], "highest_filled_eV": -10.514, "lowest_empty_eV": 0.409}, "etchant_with_its_waters": {"molecules": "HF + 3 H₂O", "highest_filled_eV": -11.694}}, "mechanism": "binding first: the metal takes a new group, beside its waters or in place of one, and the bond breaks afterwards", "lowest_path_found": [{"point": "the reactants' complex", "molecules": "Sc₂H₁₃O₈Cl₂⁺ + F⁻", "free_energy_at_25_C_kJ_per_mol": {"ωB97M-V": -102.0, "PBE0-D3(BJ)": -80.2, "r²SCAN-D4": -95.2, "LC-ωPBE-D3(BJ)": -93.1, "ωB97M-V in C-PCM": -128.8}, "energy_without_thermal_terms_by_ωB97M-V_kJ_per_mol": -187.1, "centre": "Sc6", "centre's_charge": 1.22, "centre's_neighbours": [{"atoms": "Sc6–O5", "group": "OH(Sc), which leaves", "length_ang": 2.09, "bond_order": 0.46, "charge": -0.82, "hydrogen_bonds_accepted": 0}, {"atoms": "Sc6–O7", "group": "OH", "length_ang": 1.98, "bond_order": 0.66, "charge": -0.86, "hydrogen_bonds_accepted": 2, "angle_from_the_leaving_atom": 91}, {"atoms": "Sc6–Cl8", "group": "Cl", "length_ang": 2.482, "bond_order": 0.68, "charge": -0.57, "hydrogen_bonds_accepted": 0, "angle_from_the_leaving_atom": 167}, {"atoms": "Sc6–Cl9", "group": "Cl", "length_ang": 2.431, "bond_order": 0.76, "charge": -0.54, "hydrogen_bonds_accepted": 0, "angle_from_the_leaving_atom": 92}, {"atoms": "Sc6–O12", "group": "OH₂", "length_ang": 2.157, "bond_order": 0.37, "charge": -0.74, "hydrogen_bonds_accepted": 0, "angle_from_the_leaving_atom": 84}]}, {"point": "saddle 1", "what": "Between the two ends of its descents, Sc6–F10 forms.", "unstable_mode_per_cm": "121i", "that_mode_mostly_changes": ["Sc6–F10"], "free_energy_at_25_C_kJ_per_mol": {"ωB97M-V": -79.9, "PBE0-D3(BJ)": -52.7, "r²SCAN-D4": -73.0, "LC-ωPBE-D3(BJ)": -68.3, "ωB97M-V in C-PCM": -110.6}, "energy_without_thermal_terms_by_ωB97M-V_kJ_per_mol": -169.9, "centre": "Sc6", "centre's_charge": 1.17, "centre's_neighbours": [{"atoms": "Sc6–O5", "group": "OH(Sc), which leaves", "length_ang": 2.083, "bond_order": 0.47, "charge": -0.82, "hydrogen_bonds_accepted": 0}, {"atoms": "Sc6–O7", "group": "OH", "length_ang": 2.013, "bond_order": 0.63, "charge": -0.85, "hydrogen_bonds_accepted": 2, "angle_from_the_leaving_atom": 87}, {"atoms": "Sc6–Cl8", "group": "Cl", "length_ang": 2.465, "bond_order": 0.7, "charge": -0.57, "hydrogen_bonds_accepted": 0, "angle_from_the_leaving_atom": 159}, {"atoms": "Sc6–Cl9", "group": "Cl", "length_ang": 2.402, "bond_order": 0.81, "charge": -0.51, "hydrogen_bonds_accepted": 0, "angle_from_the_leaving_atom": 99}, {"atoms": "Sc6–F10", "group": "F", "length_ang": 2.829, "bond_order": 0.1, "charge": -0.68, "hydrogen_bonds_accepted": 3, "angle_from_the_leaving_atom": 74}, {"atoms": "Sc6–O13", "group": "OH₂", "length_ang": 2.244, "bond_order": 0.29, "charge": -0.74, "hydrogen_bonds_accepted": 0, "angle_from_the_leaving_atom": 83}]}, {"point": "intermediate 1", "what": "an intermediate with the bond whole, and a new group other than water on the metal", "molecules": "Sc₂H₁₃O₈Cl₂F", "free_energy_at_25_C_kJ_per_mol": {"ωB97M-V": -156.9, "PBE0-D3(BJ)": -123.9, "r²SCAN-D4": -141.6, "LC-ωPBE-D3(BJ)": -144.9, "ωB97M-V in C-PCM": -196.3}, "energy_without_thermal_terms_by_ωB97M-V_kJ_per_mol": -227.9, "centre": "Sc6", "centre's_charge": 1.18, "centre's_neighbours": [{"atoms": "Sc6–O5", "group": "OH(Sc), which leaves", "length_ang": 2.109, "bond_order": 0.44, "charge": -0.82, "hydrogen_bonds_accepted": 0}, {"atoms": "Sc6–Cl8", "group": "Cl", "length_ang": 2.505, "bond_order": 0.65, "charge": -0.6, "hydrogen_bonds_accepted": 0, "angle_from_the_leaving_atom": 165}, {"atoms": "Sc6–Cl9", "group": "Cl", "length_ang": 2.487, "bond_order": 0.67, "charge": -0.59, "hydrogen_bonds_accepted": 0, "angle_from_the_leaving_atom": 91}, {"atoms": "Sc6–F10", "group": "F", "length_ang": 1.936, "bond_order": 0.64, "charge": -0.62, "hydrogen_bonds_accepted": 0, "angle_from_the_leaving_atom": 94}, {"atoms": "Sc6–O12", "group": "OH₂", "length_ang": 2.221, "bond_order": 0.31, "charge": -0.74, "hydrogen_bonds_accepted": 0, "angle_from_the_leaving_atom": 84}, {"atoms": "Sc6–O13", "group": "OH₂", "length_ang": 2.237, "bond_order": 0.3, "charge": -0.75, "hydrogen_bonds_accepted": 0, "angle_from_the_leaving_atom": 84}]}, {"point": "saddle 2", "what": "Between the two ends of its descents, Sc6–O5 breaks.", "unstable_mode_per_cm": "76i", "that_mode_mostly_changes": ["O5–Sc6"], "free_energy_at_25_C_kJ_per_mol": {"ωB97M-V": -99.7, "PBE0-D3(BJ)": -75.4, "r²SCAN-D4": -93.3, "LC-ωPBE-D3(BJ)": -89.6, "ωB97M-V in C-PCM": -132.0}, "energy_without_thermal_terms_by_ωB97M-V_kJ_per_mol": -169.2, "centre": "Sc6", "centre's_charge": 1.21, "centre's_neighbours": [{"atoms": "Sc6–O5", "group": "OH(Sc), which leaves", "length_ang": 3.128, "bond_order": 0.06, "charge": -0.84, "hydrogen_bonds_accepted": 1}, {"atoms": "Sc6–Cl8", "group": "Cl", "length_ang": 2.411, "bond_order": 0.8, "charge": -0.52, "hydrogen_bonds_accepted": 0, "angle_from_the_leaving_atom": 168}, {"atoms": "Sc6–Cl9", "group": "Cl", "length_ang": 2.493, "bond_order": 0.64, "charge": -0.61, "hydrogen_bonds_accepted": 0, "angle_from_the_leaving_atom": 82}, {"atoms": "Sc6–F10", "group": "F", "length_ang": 1.977, "bond_order": 0.52, "charge": -0.59, "hydrogen_bonds_accepted": 1, "angle_from_the_leaving_atom": 83}, {"atoms": "Sc6–O12", "group": "OH₂", "length_ang": 2.206, "bond_order": 0.31, "charge": -0.76, "hydrogen_bonds_accepted": 0, "angle_from_the_leaving_atom": 53}, {"atoms": "Sc6–O13", "group": "OH", "length_ang": 1.995, "bond_order": 0.65, "charge": -0.87, "hydrogen_bonds_accepted": 1, "angle_from_the_leaving_atom": 83}], "other_imaginary_modes_counted_as_real_per_cm": ["64i"]}, {"point": "the products' complex", "molecules": "ScH₆O₃Cl₂F + ScH₇O₅", "free_energy_at_25_C_kJ_per_mol": {"ωB97M-V": -116.5, "PBE0-D3(BJ)": -93.7, "r²SCAN-D4": -108.3, "LC-ωPBE-D3(BJ)": -107.5, "ωB97M-V in C-PCM": -151.4}, "energy_without_thermal_terms_by_ωB97M-V_kJ_per_mol": -179.5, "centre": "Sc6", "centre's_charge": 1.19, "centre's_neighbours": [{"atoms": "Sc6–O5", "group": "OH₂(Sc), which leaves", "length_ang": 4.043, "bond_order": 0, "charge": -0.71, "hydrogen_bonds_accepted": 0}, {"atoms": "Sc6–Cl8", "group": "Cl", "length_ang": 2.471, "bond_order": 0.69, "charge": -0.57, "hydrogen_bonds_accepted": 0}, {"atoms": "Sc6–Cl9", "group": "Cl", "length_ang": 2.459, "bond_order": 0.71, "charge": -0.56, "hydrogen_bonds_accepted": 0}, {"atoms": "Sc6–F10", "group": "F", "length_ang": 1.952, "bond_order": 0.58, "charge": -0.57, "hydrogen_bonds_accepted": 1}, {"atoms": "Sc6–O11", "group": "OH₂", "length_ang": 2.246, "bond_order": 0.29, "charge": -0.71, "hydrogen_bonds_accepted": 0}, {"atoms": "Sc6–O12", "group": "OH₂", "length_ang": 2.157, "bond_order": 0.36, "charge": -0.73, "hydrogen_bonds_accepted": 0}, {"atoms": "Sc6–O13", "group": "OH₂", "length_ang": 2.173, "bond_order": 0.35, "charge": -0.74, "hydrogen_bonds_accepted": 0}]}], "barrier": {"at_25_C_kJ_per_mol": {"ωB97M-V": 57.2, "PBE0-D3(BJ)": 48.5, "r²SCAN-D4": 48.3, "LC-ωPBE-D3(BJ)": 55.3, "ωB97M-V in C-PCM": 64.3}, "range_over_the_methods_kJ_per_mol": 16.0, "that_range_as_percent_of_ωB97M-V's_barrier": 28, "by_ωB97M-V_it_runs": "from intermediate 1 to saddle 2", "its_parts_by_ωB97M-V_kJ_per_mol": {"energy_in_a_vacuum": -47.7, "the_continuum": 106.4, "zero_point_energy": -2.9, "thermal_enthalpy": -2.2, "minus_T_times_entropy": 3.7}, "the_same_rise_by_the_structures'_B3LYP-D4_kJ_per_mol": 51.8}, "rates": [{"celsius": 25, "barrier_by_ωB97M-V_kJ_per_mol": 57.2, "log10_of_the_rate_per_second_with_1_mol_per_L_of_etchant": {"ωB97M-V": 2.8, "PBE0-D3(BJ)": 4.3, "r²SCAN-D4": 4.3, "LC-ωPBE-D3(BJ)": 3.1, "ωB97M-V in C-PCM": 1.5}}, {"celsius": 80, "barrier_by_ωB97M-V_kJ_per_mol": 58.1, "log10_of_the_rate_per_second_with_1_mol_per_L_of_etchant": {"ωB97M-V": 4.3, "PBE0-D3(BJ)": 5.6, "r²SCAN-D4": 5.6, "LC-ωPBE-D3(BJ)": 4.5, "ωB97M-V in C-PCM": 3.2}}], "net_reaction": {"about": "That bond's reaction with the neutral reagent, between separate molecules in the continuum with no explicit water, each at 1 mol/L but for water, which is pure. The form of [OH][Sc]([OH])(<-[OH2])[O][Sc](<-[OH2])([Cl])[Cl] that is used has OH(Sc) and OH(Sc)(Sc) in place of the named form's O(Sc)(Sc) and OH₂(Sc), since none was found that is clearly lower by ωB97M-V. Against eight measured equilibria, ωB97M-V's net reactions are 28 kJ/mol (109%) too favourable for the four in which HF replaces a borate's OH, and 6 (47%) off on average for the rest. Against the NBS tables (Wagman et al., J. Phys. Chem. Ref. Data 11, Suppl. 2, 1982), ωB97M-V in SMD hydrates a lone HF 14 kJ/mol (43%) too weakly, and a water 4 kJ/mol (16%) too strongly, which by itself makes the side with HF too high.", "smiles": "F + [OH][Sc]([OH])(<-[OH2])[O][Sc](<-[OH2])([Cl])[Cl] >> [OH2]->[Sc]([F])([Cl])[Cl] + [OH][Sc]([OH])([OH])<-[OH2]", "free_energy_at_25_C_kJ_per_mol": {"ωB97M-V": -19.4, "PBE0-D3(BJ)": -13.2, "r²SCAN-D4": -19.2, "LC-ωPBE-D3(BJ)": -18.1, "CCSD(T)": -15.2, "ωB97M-V in C-PCM": -9.8}, "energy_without_thermal_terms_by_ωB97M-V_kJ_per_mol": -0.3}, "other_saddles_or_held_points": {"about": "These are the structures' own B3LYP-D4 energies, with no thermal terms, above the reactants' complex. None is on the paths above.", "list": [{"between": ["the products' complex", "an intermediate with the bond whole, and a new group other than water on the metal"], "is_a_saddle": true, "energy_kJ_per_mol": 22.0, "changing_bonds_ang": ["O–Sc 3.09"]}, {"between": ["intermediate 1", "an intermediate with the bond whole, and a new group other than water on the metal"], "is_a_saddle": true, "energy_kJ_per_mol": 23.2, "changing_bonds_ang": ["O–H 1.17", "O–H 1.60", "O–H 1.26"]}, {"between": ["intermediate 1", "an intermediate with the bond whole, and a new group other than water on the metal"], "is_a_saddle": true, "energy_kJ_per_mol": 30.0, "changing_bonds_ang": ["O–H 1.06", "O–H 1.25", "O–H 1.45", "O–H 1.17"]}, {"between": ["intermediate 1", "an intermediate with the bond whole, and a new group other than water on the metal"], "is_a_saddle": true, "energy_kJ_per_mol": 50.3, "changing_bonds_ang": ["Sc–F 2.16", "F–H 1.18", "O–H 1.17"]}, {"between": ["the reactants' complex", "an intermediate with the bond whole, and a new group other than water on the metal"], "is_a_saddle": true, "energy_kJ_per_mol": 65.3, "changing_bonds_ang": ["Sc–F 3.27"]}, {"between": ["the reactants' complex", "an intermediate with the bond whole, and a new group other than water on the metal"], "is_a_saddle": true, "energy_kJ_per_mol": 66.5, "changing_bonds_ang": ["Sc–F 2.84"]}]}, "starts_in_the_search": 10407, "series": ["MCl₂(H₂O)–OM(OH)₂(H₂O), in which what changes is the element M", "ScCl₂(H₂O)–OSc(OH)₂(H₂O) with each etchant"], "structures_ang": {"the separate cluster": ["O -2.314 0.552 -1.562", "Sc -1.443 -0.101 0.030", "O -0.440 1.505 1.011", "O -2.602 -1.043 1.239", "O 0.221 -1.228 -0.477", "Sc 2.144 -0.609 -0.476", "O 2.006 1.182 0.260", "Cl 3.075 -0.591 -2.668", "Cl 3.469 -2.011 0.927", "H -3.258 0.602 -1.764", "H 0.554 1.505 0.791", "H 0.056 -2.152 -0.730", "H -3.563 -1.149 1.247", "H -0.527 1.613 1.972", "H 2.623 1.925 0.199"], "the reactants' complex": ["O 2.340 -0.904 0.213", "Sc 0.506 -0.362 1.274", "O 1.291 0.258 2.915", "O -1.603 0.012 1.768", "O 0.467 1.356 0.113", "Sc -0.877 1.969 -1.364", "O -2.246 0.722 -0.667", "Cl -2.077 2.547 -3.459", "Cl -1.031 4.202 -0.414", "F 1.490 -1.167 -2.150", "O 0.400 -2.421 2.107", "O 0.571 1.095 -2.704", "O -0.486 -1.451 -0.452", "H 2.851 -1.670 0.519", "H -0.183 -3.085 1.706", "H -1.771 0.671 2.460", "H 0.154 -1.450 -1.213", "H -3.142 0.666 -1.029", "H -2.041 0.350 0.927", "H 1.549 -0.046 3.794", "H 0.359 1.104 -3.650", "H 0.371 -2.569 3.066", "H -1.247 -0.901 -0.744", "H 0.978 0.182 -2.495", "H 1.230 1.939 0.250", "H 2.145 -1.046 -0.770"], "saddle 1": ["O 1.320 1.687 1.334", "Sc -0.417 0.360 1.400", "O -2.022 -0.909 0.596", "O -0.779 1.485 -0.568", "O 0.781 -1.017 0.393", "Sc 1.561 -0.852 -1.532", "O 1.900 1.091 -1.132", "Cl 1.619 -0.519 -3.973", "Cl 3.674 -1.934 -1.167", "F -1.250 -0.757 -1.834", "O -0.295 -0.241 3.218", "O -1.891 1.883 2.028", "O 0.347 -2.704 -1.897", "H 1.739 1.558 0.421", "H -2.945 -0.632 0.714", "H -1.097 0.777 -1.189", "H -0.510 -2.200 -1.980", "H 2.385 1.664 -1.743", "H 2.014 1.534 1.994", "H -1.856 -0.969 -0.395", "H 0.112 1.693 -0.930", "H -0.596 0.008 4.101", "H -2.448 2.344 1.380", "H -2.426 1.773 2.830", "H 0.609 -1.934 0.656", "H 0.472 -3.189 -2.727"], "intermediate 1": ["O 2.962 1.395 -0.310", "Sc 1.039 0.315 0.067", "O 0.001 2.027 -0.076", "O 2.484 -1.380 0.474", "O -0.511 -0.840 0.797", "Sc -2.517 -1.058 0.184", "O 0.809 -0.317 -1.815", "Cl -4.709 -0.949 -1.023", "Cl -2.355 -3.531 0.402", "F -3.242 -0.797 1.960", "O 1.606 0.753 2.223", "O -2.435 1.146 -0.079", "O -1.641 -1.153 -1.873", "H 2.942 2.187 -0.871", "H 0.099 2.725 0.588", "H 2.601 -1.681 1.390", "H -2.146 -0.748 -2.593", "H 2.389 -2.185 -0.060", "H 1.139 0.157 -2.591", "H -1.504 1.560 -0.096", "H 2.210 1.492 2.402", "H -0.686 -0.813 -1.948", "H -2.919 1.515 -0.833", "H 0.883 0.841 2.864", "H -0.245 -1.549 1.402", "H 3.745 0.890 -0.584"], "saddle 2": ["O -1.542 1.050 -0.658", "Sc -1.018 -0.723 0.632", "O -0.015 0.778 1.817", "O -0.861 -2.195 1.906", "O 0.529 -1.069 -0.594", "Sc 2.377 1.421 -1.002", "O -2.414 -1.772 -0.768", "Cl 3.731 3.242 -1.816", "Cl 4.142 -0.339 -0.961", "F 0.645 2.371 -1.074", "O -2.948 -0.140 1.635", "O 1.439 0.199 -2.582", "O 2.299 1.486 0.990", "H -0.744 1.609 -0.865", "H -0.022 0.700 2.782", "H -0.115 -2.791 2.058", "H -1.968 0.859 -1.507", "H -3.223 -2.164 -0.400", "H -2.025 -2.454 -1.340", "H 0.930 1.068 1.536", "H -3.286 0.767 1.562", "H -3.108 -0.417 2.551", "H 2.037 -0.349 -3.114", "H 0.972 -0.437 -1.927", "H 1.191 -1.731 -0.346", "H 2.996 1.031 1.486"], "the products' complex": ["O 1.596 -0.985 -0.489", "Sc 1.997 0.380 0.927", "O 3.571 0.170 2.076", "O 0.673 1.886 0.920", "O 0.707 -0.660 2.357", "Sc -2.532 -0.518 -0.058", "O 3.266 1.582 -0.462", "Cl -3.584 -2.750 0.072", "Cl -4.573 0.770 0.412", "F -1.810 -0.483 1.755", "O -3.090 -0.290 -2.222", "O -1.350 1.236 -0.480", "O -0.839 -1.589 -0.901", "H -0.894 -2.556 -0.894", "H 2.868 1.930 -1.276", "H -0.537 1.537 0.080", "H 0.152 -1.340 -0.751", "H 0.877 2.831 0.930", "H 4.138 1.239 -0.716", "H 4.461 0.532 1.972", "H 0.915 -1.574 2.603", "H -2.707 -0.914 -2.859", "H -1.166 1.466 -1.403", "H -4.017 -0.170 -2.482", "H -0.269 -0.629 2.164", "H 2.146 -1.101 -1.277"]}, "run_times": ["search by a learned potential (OrbMol-v2) plus a model of solvation (26 atoms): 843 s on 32 vCPUs (AMD EPYC).", "convergence of saddles, with the descents to their ends, by B3LYP-D4 in C-PCM water, in PySCF, 13 runs (26 atoms): 671 to 1,405 s each on 16 vCPUs (AMD EPYC, Intel Xeon).", "relaxation of the lowest candidates by B3LYP-D4 in C-PCM water, in PySCF, 6 runs (26 atoms): 409 to 844 s each on 16 vCPUs (AMD EPYC).", "search by a learned potential (OrbMol-v2) plus a model of solvation, 7 runs (11 to 26 atoms): 83 to 2,103 s each on 16 vCPUs (AMD EPYC).", "vibrations by B3LYP-D4 in C-PCM water, in PySCF, 5 runs (26 atoms): 686 to 1,133 s each on 32 vCPUs (AMD EPYC, Intel Xeon).", "def2-TZVPD single points in PySCF, in four functionals in SMD water, and in ωB97M-V also in C-PCM and a vacuum, 12 runs (26 atoms): 725 to 1,166 s each on 8 vCPUs (AMD EPYC, Intel Xeon).", "relaxation of the lowest candidates by B3LYP-D4 in C-PCM water, in PySCF, 2 runs (15 atoms): 327 to 522 s each on 8 vCPUs (AMD EPYC, Intel Xeon).", "vibrations by B3LYP-D4 in C-PCM water, in PySCF, 2 runs (15 atoms): 356 to 399 s each on 16 vCPUs (Intel Xeon).", "def2-TZVPD single points in PySCF, in four functionals in SMD water, and in ωB97M-V also in C-PCM and a vacuum, 7 runs (2 to 15 atoms): 11 to 626 s each on 4 vCPUs (AMD EPYC, Intel Xeon).", "relaxation of the lowest candidates by B3LYP-D4 in C-PCM water, in PySCF, 8 runs (2 to 11 atoms): 12 to 136 s each on 4 vCPUs (AMD EPYC, Intel Xeon).", "vibrations by B3LYP-D4 in C-PCM water, in PySCF, 5 runs (2 to 11 atoms): 7 to 135 s each on 4 vCPUs (AMD EPYC, Intel Xeon).", "search by a learned potential (OrbMol-v2) plus a model of solvation, 3 runs (2 to 10 atoms): 11 to 258 s each on 4 vCPUs (AMD EPYC, Intel Xeon)."]}